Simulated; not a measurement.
{"material": "P6/mmm TaB₂(10-11) on Pm-3n Nb₃Sn(110)", "family": "joints between two conductors", "design": {"substrate": "Nb3Sn", "film": "TaB2", "fit": 1}, "method": "One abrupt interface between two stoichiometric slabs in vacuum, at 0 K, with the film strained to the substrate. Indices are on the axes of each space group's standard setting. Each crystal was relaxed beforehand in r²SCAN+rVV10 in VASP. The learned potential PET-MAD ranked its faces and endings, and with D3 chose the arrangement, and but for magnetic metals and some other magnets set the film's thinning and inner displacements and each slab's far face, which DFT holds as they are. r²SCAN+rVV10 in our DFT code (PAW, 480 eV, dipole correction) relaxed up to 6 Å on each side of the interface, and the same atoms of each slab alone, for up to three pairs of endings. The values are those of the pair with the highest work of separation less the cost of its two cuts, which is the potential's less what the bare slabs gain in DFT.", "check_against_measurements": {"summary": "The works were compared with published values for 30 pairs. The 6 pairs of solid elements, whose values rest on estimated surface energies, were 0.27 J/m² off (root mean square), but the 24 of a metal on a carbide, nitride or boride, mostly measured as liquid drops and then raised by 28% (the median by which the solid metals' calculated surface energies exceed their liquids' measured surface tensions), were 1.3 J/m² too high on average, and their differences hardly beat predicting none (1.15 against 1.26 J/m²). The work functions of 41 faces, nearly all of elements, were 0.31 eV off, and 0.11 eV too low on average. Works between other compounds, and the distance, are unchecked. About a fifth of the library was added after this comparison: most of its magnets, ordered alloys and semimetals, every crystal of over 24 atoms, and those with Pr, Nd or a noble gas.", "properties": {"work of separation": {"bar": "missed, with an error in a change of 1.18 J/m², against a bar of 0.45 and 1.44 for predicting no change", "least_change_taken_as_resolved": "1.45 J/m²"}, "contact potential": {"bar": "missed, with an error in a change of 0.41 eV, against a bar of 0.30 and 0.82 for predicting no change", "least_change_taken_as_resolved": "0.45 eV"}}}, "warnings": ["Nothing tests how far the two crystals would react in time, or whether this interface could be grown. Other faces, endings or oxygen contents can give very different values."], "substrate": {"formula": "Nb3Sn", "space_group": "Pm-3n", "lattice_lengths_A": [5.291, 5.291, 5.291], "face": "(110)", "cells_in_the_ending": 1, "outer_planes_before_relaxing": "Nb₂, Nb₂ at 0.9 Å, Nb₂ at 1.9 Å, Sn₂ at 2.8 Å", "on_the_relaxed_bare_face": "each element's outermost atom lies at a depth of 0.0 Å for Nb and 2.7 Å for Sn", "bare_work_function_eV": 3.7}, "film": {"formula": "TaB2", "space_group": "P6/mmm", "lattice_lengths_A": [3.082, 3.082, 3.31], "face": "(10-11)", "cells_in_the_ending": 1, "outer_planes_before_relaxing": "B, Ta at 0.3 Å, B at 0.7 Å, B at 2.1 Å", "on_the_relaxed_bare_face": "each element's outermost atom lies at a depth of 0.0 Å for B and 0.4 Å for Ta", "note": "The lattice lengths are the unstrained crystal's, and the bare levels the strained film's.", "bare_work_function_eV": 4.52}, "fit": "6 cells of TaB₂(10-11) on 2 of Nb₃Sn(110), with [1-210] along [1-11], in 79.2 Å² and 172 atoms; the film is strained by +1.6% and −0.9% in the plane and +0.2% along its normal", "values": {"work_of_separation_J_per_m2": 4.32, "shortest_distance_across_A": 2.23, "contact_potential_eV": 0.82}, "standard_errors": {}, "definitions": {"work_of_separation_J_per_m2": "The energy to part the interface into two relaxed slabs, with the film still strained.", "shortest_distance_across_A": "The shortest distance between an atom of the substrate and one of the film.", "contact_potential_eV": "The film's work function less the substrate's, on the bare faces that join."}, "search": ["the learned potential PET-MAD, with D3's dispersion, relaxed 32 placings of 3 pairs of endings, and has a work of separation of 5.04 J/m² for this one", "Nb₃Sn ends, before relaxing and in one cell of its face, in Nb₂, Nb₂ at 0.9 Å, Nb₂ at 1.9 Å, Sn₂ at 2.8 Å", "TaB₂ ends, before relaxing and in one cell of its face, in B, Ta at 0.3 Å, B at 0.7 Å, B at 2.1 Å"], "other_endings": ["in the same DFT with Nb₃Sn ending in Sn, Nb₂ at 0.9 Å, Nb₂ at 1.9 Å, Nb₂ at 2.8 Å (the cut goes through a plane of Sn₂, and leaves it partly filled, with Sn), which ranks 1.41 J/m² behind: contact potential +0.00 eV and work of separation 2.94 J/m², with a bare work function of 4.52 eV for Nb₃Sn and B–Nb nearest across (its joined cell's furthest atom, of Nb, moved 1.83 Å; less sure, for a rearranged joined cell)"], "bonding": "shortest distance across 2.23 Å (B–Nb, the film's atom first); contacts within 1.17 times their covalent radii and 0.7 Å of both atoms' shortest: B–Nb 25.3 per nm² at 2.23–2.68 Å, Ta–Nb 11.4 per nm² at 2.79–3.67 Å", "structure": {"cell_A": [[5.291, 7.483, 0.0], [-5.291, 7.483, 0.0], [0.0, 0.0, 40.32]], "symbols": "Sn Sn Nb Nb Nb Nb Nb Nb Sn Sn Nb Nb Nb Nb Nb Nb Sn Sn Nb Nb Nb Nb Nb Nb Sn Sn Nb Nb Nb Nb Nb Nb Sn Sn Nb Nb Nb Nb Nb Nb Sn Sn Nb Nb Nb Nb Nb Nb Sn Sn Nb Nb Nb Nb Nb Nb Sn Sn Nb Nb Nb Nb Nb Nb B Ta B B Ta B B Ta B B Ta B B Ta B B Ta B B Ta B B Ta B B Ta B B Ta B B Ta B B Ta B B Ta B B Ta B B Ta B B Ta B B Ta B B Ta B B Ta B B Ta B B Ta B B Ta B B Ta B B Ta B B Ta B B Ta B B Ta B B Ta B B Ta B B Ta B B Ta B B Ta B B Ta B B Ta B B Ta B B Ta B", "substrate_atoms": 64, "positions_from_the_learned_potential_A": [[0.0, 14.94, 6.98], [2.64, 3.77, 6.98], [2.65, 6.64, 7.89], [-0.01, 4.59, 7.89], [1.32, 1.87, 8.83], [-1.32, 9.36, 8.83], [2.64, 4.75, 9.73], [-0.0, 6.48, 9.73], [-0.0, 3.73, 10.7], [-2.65, 7.5, 10.7], [-2.65, 10.3, 11.58], [-0.0, 0.93, 11.58], [1.32, 5.61, 12.54], [-1.32, 13.1, 12.54], [-2.65, 8.42, 13.48], [0.0, 2.81, 13.48], [0.0, 0.0, 14.41], [2.65, 3.74, 14.41], [2.65, 6.55, 15.35], [-0.0, 4.68, 15.35], [1.32, 1.87, 16.27], [-1.32, 9.35, 16.27], [2.65, 4.7, 17.22], [0.06, 6.61, 17.26], [-0.04, 3.84, 18.02], [-2.63, 7.4, 18.01], [-2.75, 10.21, 18.98], [0.1, 1.1, 18.94], [1.55, 6.19, 20.52], [-1.42, 12.9, 20.01], [-2.95, 7.8, 20.77], [0.08, 3.37, 20.77], [0.0, 7.46, 6.98], [-2.65, 3.77, 6.98], [-2.65, 6.64, 7.89], [-0.01, 12.07, 7.89], [1.32, 9.35, 8.83], [-1.32, 1.87, 8.83], [-2.65, 4.75, 9.73], [-0.0, 13.96, 9.73], [-0.0, 11.21, 10.7], [2.65, 7.5, 10.7], [2.64, 10.3, 11.58], [-0.0, 8.41, 11.58], [1.32, 13.1, 12.54], [-1.32, 5.61, 12.54], [2.65, 8.42, 13.48], [-0.0, 10.29, 13.48], [-0.0, 7.48, 14.41], [2.65, 11.22, 14.41], [-2.65, 6.55, 15.35], [-0.0, 12.16, 15.35], [1.33, 9.36, 16.29], [-1.32, 1.87, 16.28], [-2.7, 4.62, 17.26], [0.01, 13.98, 17.23], [-0.01, 11.17, 18.13], [2.71, 7.53, 18.15], [2.63, 10.45, 19.34], [0.03, 8.34, 19.07], [1.08, 12.67, 20.53], [-1.18, 5.74, 20.03], [3.42, 8.48, 20.8], [-0.75, 10.05, 20.77], [0.75, 5.03, 33.34], [3.1, 5.24, 32.94], [1.09, 6.66, 32.99], [0.18, 7.3, 31.3], [0.8, 4.99, 30.95], [-1.19, 6.4, 30.62], [2.27, 5.82, 29.24], [0.28, 7.23, 28.89], [0.93, 4.9, 28.54], [0.01, 5.55, 27.16], [2.42, 5.71, 26.81], [0.43, 7.12, 26.46], [2.15, 4.04, 25.08], [0.15, 5.44, 24.7], [2.54, 5.61, 24.39], [1.58, 6.23, 22.96], [2.29, 3.96, 22.64], [0.22, 5.29, 22.21], [2.51, 7.53, 33.34], [4.86, 7.74, 32.94], [2.86, 9.15, 32.99], [1.94, 9.8, 31.3], [2.57, 7.48, 30.95], [0.57, 8.89, 30.62], [4.04, 8.32, 29.24], [2.04, 9.73, 28.89], [2.7, 7.39, 28.54], [1.77, 8.05, 27.16], [4.19, 8.2, 26.83], [2.19, 9.62, 26.47], [3.9, 6.52, 25.1], [1.9, 7.92, 24.74], [4.32, 8.1, 24.45], [3.36, 8.74, 23.07], [4.04, 6.47, 22.73], [1.99, 7.81, 22.37], [-1.9, 8.77, 33.34], [0.45, 8.98, 32.94], [-1.55, 10.4, 32.99], [-2.47, 11.04, 31.3], [-1.84, 8.73, 30.95], [1.46, 2.66, 30.62], [-0.37, 9.56, 29.24], [-2.37, 10.97, 28.89], [-1.71, 8.64, 28.54], [-2.64, 9.29, 27.16], [-0.22, 9.46, 26.81], [-2.21, 10.87, 26.47], [-0.49, 7.78, 25.07], [-2.48, 9.2, 24.76], [-0.07, 9.36, 24.39], [-0.99, 10.07, 23.04], [-0.4, 7.68, 22.64], [-2.3, 9.16, 22.4], [-1.02, 2.54, 33.34], [1.33, 2.75, 32.94], [-0.67, 4.16, 32.99], [-1.58, 4.81, 31.3], [-0.96, 2.5, 30.95], [2.34, 11.39, 30.62], [0.51, 3.33, 29.24], [-1.49, 4.74, 28.89], [-0.83, 2.4, 28.54], [-1.76, 3.06, 27.16], [0.67, 3.22, 26.82], [-1.33, 4.63, 26.46], [0.38, 1.55, 25.12], [-1.62, 2.94, 24.75], [0.81, 3.12, 24.41], [-0.15, 3.74, 23.03], [0.5, 1.43, 22.77], [-1.5, 2.79, 22.33], [-0.14, 11.27, 33.34], [2.21, 11.48, 32.94], [0.21, 12.89, 32.99], [-0.7, 13.54, 31.3], [-0.08, 11.22, 30.95], [3.22, 5.15, 30.62], [1.39, 12.06, 29.24], [-0.6, 13.47, 28.89], [0.05, 11.13, 28.54], [-0.87, 11.79, 27.16], [1.55, 11.95, 26.81], [-0.45, 13.36, 26.47], [1.27, 10.27, 25.08], [-0.72, 11.71, 24.71], [1.69, 11.85, 24.38], [0.79, 12.54, 22.96], [1.4, 10.19, 22.67], [-0.57, 11.71, 22.25], [-3.66, 6.28, 33.34], [-1.31, 6.49, 32.94], [-3.32, 7.91, 32.99], [-4.23, 8.55, 31.3], [-3.6, 6.24, 30.95], [4.98, 7.65, 30.62], [-2.14, 7.07, 29.24], [-4.13, 8.48, 28.89], [-3.48, 6.15, 28.54], [-4.4, 6.8, 27.16], [-1.98, 6.96, 26.81], [-3.97, 8.37, 26.48], [-2.25, 5.28, 25.08], [-4.24, 6.7, 24.75], [-1.83, 6.86, 24.4], [-2.76, 7.56, 23.07], [-2.13, 5.18, 22.67], [-4.09, 6.65, 22.39]], "relaxed_positions_A": [[0.0, 14.94, 6.98], [2.64, 3.77, 6.98], [2.65, 6.64, 7.89], [-0.01, 4.59, 7.89], [1.32, 1.87, 8.83], [-1.32, 9.36, 8.83], [2.64, 4.75, 9.73], [-0.0, 6.48, 9.73], [-0.0, 3.73, 10.7], [-2.65, 7.5, 10.7], [-2.65, 10.3, 11.58], [-0.0, 0.93, 11.58], [1.32, 5.61, 12.54], [-1.32, 13.1, 12.54], [-2.65, 8.42, 13.48], [0.0, 2.81, 13.48], [0.0, 0.0, 14.41], [2.65, 3.74, 14.41], [2.65, 6.55, 15.35], [0.0, 4.68, 15.35], [1.31, 1.86, 16.24], [-1.33, 9.35, 16.27], [2.67, 4.67, 17.22], [0.02, 6.63, 17.25], [-0.01, 3.85, 18.02], [-2.66, 7.39, 18.02], [-2.72, 10.16, 18.95], [0.1, 1.12, 18.92], [1.52, 6.24, 20.57], [-1.47, 12.81, 20.01], [-3.01, 7.82, 20.78], [0.14, 3.35, 20.77], [0.0, 7.46, 6.98], [-2.65, 3.77, 6.98], [-2.65, 6.64, 7.89], [-0.01, 12.07, 7.89], [1.32, 9.35, 8.83], [-1.32, 1.87, 8.83], [-2.65, 4.75, 9.73], [-0.0, 13.96, 9.73], [-0.0, 11.21, 10.7], [2.65, 7.5, 10.7], [2.64, 10.3, 11.58], [-0.0, 8.41, 11.58], [1.32, 13.1, 12.54], [-1.32, 5.61, 12.54], [2.65, 8.42, 13.48], [0.0, 10.29, 13.48], [0.0, 7.48, 14.41], [2.65, 11.22, 14.41], [-2.65, 6.55, 15.35], [0.0, 12.16, 15.35], [1.33, 9.36, 16.27], [-1.31, 1.88, 16.28], [-2.67, 4.6, 17.27], [-0.03, 14.0, 17.21], [0.03, 11.16, 18.13], [2.68, 7.51, 18.14], [2.7, 10.45, 19.46], [-0.01, 8.32, 19.1], [1.07, 12.66, 20.58], [-1.21, 5.73, 20.01], [3.53, 8.34, 20.82], [-0.71, 10.06, 20.79], [0.75, 5.04, 33.41], [3.1, 5.25, 33.0], [1.1, 6.66, 33.06], [0.18, 7.31, 31.37], [0.81, 4.99, 31.01], [-1.18, 6.4, 30.68], [2.28, 5.83, 29.3], [0.28, 7.24, 28.95], [0.94, 4.9, 28.61], [0.01, 5.56, 27.22], [2.41, 5.72, 26.89], [0.43, 7.13, 26.52], [2.15, 4.04, 25.13], [0.15, 5.44, 24.77], [2.55, 5.61, 24.44], [1.55, 6.26, 23.0], [2.27, 3.98, 22.74], [0.2, 5.3, 22.25], [2.51, 7.53, 33.41], [4.87, 7.74, 33.0], [2.86, 9.16, 33.06], [1.95, 9.8, 31.37], [2.57, 7.49, 31.01], [0.58, 8.9, 30.68], [4.04, 8.32, 29.3], [2.05, 9.73, 28.95], [2.7, 7.4, 28.61], [1.78, 8.05, 27.22], [4.18, 8.21, 26.89], [2.19, 9.63, 26.52], [3.9, 6.52, 25.16], [1.9, 7.92, 24.8], [4.32, 8.1, 24.5], [3.35, 8.76, 23.1], [4.03, 6.46, 22.81], [1.97, 7.83, 22.39], [-1.89, 8.78, 33.41], [0.46, 8.99, 33.0], [-1.55, 10.4, 33.06], [-2.46, 11.05, 31.37], [-1.84, 8.74, 31.01], [1.46, 2.66, 30.68], [-0.37, 9.57, 29.3], [-2.36, 10.98, 28.95], [-1.71, 8.64, 28.61], [-2.63, 9.3, 27.22], [-0.23, 9.46, 26.87], [-2.21, 10.88, 26.52], [-0.5, 7.78, 25.12], [-2.47, 9.2, 24.81], [-0.06, 9.36, 24.43], [-1.01, 10.07, 23.07], [-0.41, 7.69, 22.7], [-2.34, 9.17, 22.42], [-1.01, 2.54, 33.41], [1.34, 2.75, 33.0], [-0.66, 4.17, 33.06], [-1.58, 4.81, 31.37], [-0.95, 2.5, 31.01], [2.34, 11.39, 30.68], [0.52, 3.33, 29.3], [-1.48, 4.74, 28.95], [-0.82, 2.41, 28.61], [-1.75, 3.06, 27.22], [0.66, 3.23, 26.89], [-1.33, 4.64, 26.52], [0.38, 1.55, 25.18], [-1.61, 2.94, 24.81], [0.81, 3.12, 24.46], [-0.16, 3.75, 23.05], [0.49, 1.44, 22.88], [-1.51, 2.79, 22.32], [-0.13, 11.27, 33.41], [2.22, 11.48, 33.0], [0.22, 12.9, 33.06], [-0.7, 13.54, 31.37], [-0.07, 11.23, 31.01], [3.23, 5.16, 30.68], [1.4, 12.06, 29.3], [-0.6, 13.47, 28.95], [0.06, 11.14, 28.61], [-0.87, 11.79, 27.22], [1.54, 11.95, 26.89], [-0.45, 13.36, 26.53], [1.27, 10.28, 25.13], [-0.71, 11.69, 24.79], [1.69, 11.85, 24.43], [0.76, 12.55, 23.01], [1.4, 10.19, 22.74], [-0.6, 11.72, 22.3], [-3.66, 6.28, 33.41], [-1.31, 6.49, 33.0], [-3.31, 7.91, 33.06], [-4.22, 8.55, 31.37], [-3.6, 6.24, 31.01], [4.99, 7.65, 30.68], [-2.13, 7.07, 29.3], [-4.13, 8.48, 28.95], [-3.47, 6.15, 28.61], [-4.4, 6.8, 27.22], [-1.98, 6.96, 26.88], [-3.97, 8.38, 26.54], [-2.26, 5.28, 25.12], [-4.23, 6.69, 24.82], [-1.82, 6.86, 24.44], [-2.79, 7.58, 23.1], [-2.14, 5.19, 22.73], [-4.13, 6.67, 22.43]], "largest_force_eV_per_A": 0.045}, "run_times": ["structure search with the learned potential PET-MAD and D3 (172 atoms): 305 s on 16 vCPUs (AMD EPYC).", "r²SCAN+rVV10 relaxation of a slab in our DFT code, 5 runs (64 to 172 atoms): 60 to 507 s each on 16 vCPUs (AMD EPYC, Intel Xeon).", "r²SCAN+rVV10 single point of a slab in our DFT code, 5 runs (64 to 172 atoms): 43 to 656 s each on 16 vCPUs (AMD EPYC, Intel Xeon)."]}